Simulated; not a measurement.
{"formula": "Sr2Fe2F10·H2O", "space_group": "Cmce", "property": "band gap", "method": {"name": "HSE06, without phonons or spin–orbit coupling", "program": "dft", "known_error": "In our tests on 44 magnetic insulators of 3d metals, HSE06 missed the measured gap, mostly an edge of absorption, by 0.7 eV on average, and was usually too wide."}, "notes": ["Excitations within a partly filled d shell can absorb light far below this gap.", "Coordinates of k are in the reciprocal axes of the conventional cell.", "The remaining notes are on the crystal's structure and ground state.", "r²SCAN+U can choose the wrong magnetic order, or give one to a crystal that really has none."], "caution": "The crystal's structure or ground state is in some doubt; see the notes after the results.", "values": {"band_gap_eV": 5.1, "gap_type": "direct", "valence_top_at": "zone-boundary point k = (0.5, 0.5, 0.5)", "conduction_bottom_at": "zone-boundary point k = (0.5, 0.5, 0.5)", "least_direct_gap_eV": 5.1, "sizes_of_the_largest_moments_within_atomic_spheres_μB": {"Fe": 4.11, "F": 0.1}}, "structure": {"cell": {"a": 7.859, "b": 19.789, "c": 10.789}, "sites": [["Sr", "8e", 0.25, 0.2202, 0.25], ["Sr", "8f", 0, 0.1195, 0.5466], ["Fe", "8e", 0.25, 0.0342, 0.25], ["Fe", "8f", 0, 0.1822, 0.9369], ["O", "8f", 0, 0.0824, 0.9545], ["H", "16g", 0.1024, 0.0588, 0.9246], ["F", "8f", 0, 0.029, 0.212], ["F", "8f", 0, 0.18, 0.7536], ["F", "8f", 0, 0.1992, 0.1129], ["F", "8f", 0, 0.2189, 0.3986], ["F", "16g", 0.2001, 0.1055, 0.3649], ["F", "16g", 0.2112, 0.0342, 0.6248], ["F", "16g", 0.2416, 0.1885, 0.9218]], "relaxed_in": "r²SCAN+U (U = 2.5 eV on Fe)", "starting_structure": "a measured one from the Crystallography Open Database"}, "ground_state": {"method": "r²SCAN+U", "program": "dft", "energy_above_hull_meV_per_atom": 0, "band_gap_eV": 3.79, "magnetic_order": "antiferromagnetic", "kind_of_order_is_decided_in_this_method": false}, "notes_on_the_results": {"notes": ["The conduction bands are as low at Γ, to within 0.01 eV.", "The remaining notes are on the crystal's structure and ground state.", "The magnetic order is undecided, since the lowest states are too close to rank with confidence."]}, "run_times": {"this_property": ["HSE06 single point with band energies (68 atoms, 6 k-points, bands at 6 k-points, spin-polarised): 64 s on 32 vCPUs (AMD EPYC)."]}}